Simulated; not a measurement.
{"series": "A free film of HfO2, 6 layers of cations thick, with 4 in each, at its crystal's own lattice, doped with 1 × (1 Al for Hf and 1 F for O) in the cell", "what_changes": "the phase and its face", "about": "These values are gathered from the members' own records, and the series may have further members that aren't given here. A pair of members is compared in the methods that have both. The methods disagree on it if two put it in opposite orders, each by more than any stated margin, and it's otherwise too close to tell if one is within that margin. Signs are counted likewise. A percentage is null where the mean size is within the margin. Agreement between methods doesn't show that they're right.", "quantities": [{"quantity": "the segregation energy from the middle to the top layer, in eV for each atom of the first-named dopant", "methods_and_checks": ["Single points, in VASP unless another code is named, on r²SCAN+rVV10 structures that the learned potential PET-MAD searched, at 0 K with static nuclei. One-shot HSE06 is HSE06's energy and levels on r²SCAN+rVV10's orbitals, without self-consistency. Each member is in the lowest form that was found to keep its phase and its dopants' depth, and their sites in those needn't be alike. r²SCAN+rVV10's segregation energies, against 4 estimated from annealed surfaces (Y in ZrO2 and Al2O3, Ca in MgO and Mg in Al2O3): 143% off on average (our mark is 50%), and 3 are too large in size; 4 of 4 have the right sign. This missed our marks. Their trends across dopants, and the solution energies, are unchecked. A search with twice the effort, from another seed, found a lower form, by over 0.05 eV a cell, in 3 of 35 of the dopants' depths that keep their phase. The largest gain was 1.05 eV a cell, or 70% of their mean solution energy."], "members": [{"member": "monoclinic (P2₁/c), (-111)", "r²SCAN+rVV10": -1.075, "r²SCAN": -1.077, "PBEsol": -1.008, "LDA": -0.964, "one-shot HSE06": -1.116}, {"member": "monoclinic (P2₁/c), (001)", "note": "Its record lists doubts.", "r²SCAN+rVV10": -1.999, "r²SCAN": -1.947, "PBEsol": -1.887, "LDA": -2.028, "one-shot HSE06": -2.008}, {"member": "polar orthorhombic (Pca2₁), (001), with 2 × (OH⁻ added on the polarisation's positive face and H⁺ added on its negative one)", "note": "Its record lists doubts. With the dopants in the middle, the bonds of a face's layer change by 0.61 Å, though the film passes our mark, so the values that count from it include that rearrangement. Its top is the polarisation's negative face.", "r²SCAN+rVV10": -1.308, "r²SCAN": -1.168, "PBEsol": -1.119, "LDA": -1.198, "one-shot HSE06": -1.195}, {"member": "polar orthorhombic (Pca2₁), (100)", "note": "Its record lists doubts. With the dopants in the middle, the bonds of a face's layer change by 0.41 Å, though the film passes our mark, so the values that count from it include that rearrangement.", "r²SCAN+rVV10": -1.513, "r²SCAN": -1.419, "PBEsol": -1.407, "LDA": -1.402, "one-shot HSE06": -1.434}, {"member": "tetragonal (P4₂/nmc), (101)", "note": "Its record lists doubts. With the dopants in the middle, the bonds of a face's layer change by 0.30 Å, though the film passes our mark, so the values that count from it include that rearrangement.", "r²SCAN+rVV10": -1.035, "r²SCAN": -1.042, "PBEsol": -0.995, "LDA": -0.957, "one-shot HSE06": -1.157}], "agreement": {"margin": 0.03, "all methods": {"on_each_member's_sign": {"agree": 5, "disagree": 0}, "on_each_pair's_order": {"agree": 9, "disagree": 1}}, "r²SCAN against r²SCAN+rVV10": {"on_each_member's_sign": {"agree": 5, "disagree": 0}, "on_each_pair's_order": {"agree": 10, "disagree": 0}, "mean_difference": 0.0554, "mean_absolute_difference_as_percent_of_the_mean_size": 4.3, "mean_absolute_difference_in_changes_between_members_as_percent_of_their_mean_size": 16.5}, "PBEsol against r²SCAN+rVV10": {"on_each_member's_sign": {"agree": 5, "disagree": 0}, "on_each_pair's_order": {"agree": 9, "disagree": 0, "too_close_to_tell": 1}, "mean_difference": 0.103, "mean_absolute_difference_as_percent_of_the_mean_size": 7.4, "mean_absolute_difference_in_changes_between_members_as_percent_of_their_mean_size": 14.5}, "LDA against r²SCAN+rVV10": {"on_each_member's_sign": {"agree": 5, "disagree": 0}, "on_each_pair's_order": {"agree": 9, "disagree": 0, "too_close_to_tell": 1}, "mean_difference": 0.0762, "mean_absolute_difference_as_percent_of_the_mean_size": 6.3, "mean_absolute_difference_in_changes_between_members_as_percent_of_their_mean_size": 13.2}, "one-shot HSE06 against r²SCAN+rVV10": {"on_each_member's_sign": {"agree": 5, "disagree": 0}, "on_each_pair's_order": {"agree": 9, "disagree": 1}, "mean_difference": 0.004, "mean_absolute_difference_as_percent_of_the_mean_size": 5.3, "mean_absolute_difference_in_changes_between_members_as_percent_of_their_mean_size": 24.9}}}, {"quantity": "the segregation energy from the middle to the second layer, in eV for each atom of the first-named dopant", "methods_and_checks": ["Single points, in VASP unless another code is named, on r²SCAN+rVV10 structures that the learned potential PET-MAD searched, at 0 K with static nuclei. One-shot HSE06 is HSE06's energy and levels on r²SCAN+rVV10's orbitals, without self-consistency. Each member is in the lowest form that was found to keep its phase and its dopants' depth, and their sites in those needn't be alike. r²SCAN+rVV10's segregation energies, against 4 estimated from annealed surfaces (Y in ZrO2 and Al2O3, Ca in MgO and Mg in Al2O3): 143% off on average (our mark is 50%), and 3 are too large in size; 4 of 4 have the right sign. This missed our marks. Their trends across dopants, and the solution energies, are unchecked. A search with twice the effort, from another seed, found a lower form, by over 0.05 eV a cell, in 3 of 35 of the dopants' depths that keep their phase. The largest gain was 1.05 eV a cell, or 70% of their mean solution energy."], "members": [{"member": "monoclinic (P2₁/c), (-111)", "r²SCAN+rVV10": -0.272, "r²SCAN": -0.288, "PBEsol": -0.261, "LDA": -0.202, "one-shot HSE06": -0.309}, {"member": "monoclinic (P2₁/c), (001)", "note": "Its record lists doubts.", "r²SCAN+rVV10": -0.601, "r²SCAN": -0.586, "PBEsol": -0.612, "LDA": -0.645, "one-shot HSE06": -0.638}, {"member": "polar orthorhombic (Pca2₁), (100)", "note": "Its record lists doubts. With the dopants in the middle, the bonds of a face's layer change by 0.41 Å, though the film passes our mark, so the values that count from it include that rearrangement.", "r²SCAN+rVV10": -0.523, "r²SCAN": -0.472, "PBEsol": -0.569, "LDA": -0.597, "one-shot HSE06": -0.486}, {"member": "tetragonal (P4₂/nmc), (101)", "note": "Its record lists doubts. With the dopants in the middle, the bonds of a face's layer change by 0.30 Å, though the film passes our mark, so the values that count from it include that rearrangement.", "r²SCAN+rVV10": -0.241, "r²SCAN": -0.366, "PBEsol": -0.238, "LDA": -0.018, "one-shot HSE06": -0.503}], "agreement": {"margin": 0.03, "all methods": {"on_each_member's_sign": {"agree": 3, "disagree": 0, "too_close_to_tell": 1}, "on_each_pair's_order": {"agree": 4, "disagree": 1, "too_close_to_tell": 1}}, "r²SCAN against r²SCAN+rVV10": {"on_each_member's_sign": {"agree": 4, "disagree": 0}, "on_each_pair's_order": {"agree": 5, "disagree": 1}, "mean_difference": -0.0187, "mean_absolute_difference_as_percent_of_the_mean_size": 12.6, "mean_absolute_difference_in_changes_between_members_as_percent_of_their_mean_size": 42.0}, "PBEsol against r²SCAN+rVV10": {"on_each_member's_sign": {"agree": 4, "disagree": 0}, "on_each_pair's_order": {"agree": 5, "disagree": 0, "too_close_to_tell": 1}, "mean_difference": -0.0107, "mean_absolute_difference_as_percent_of_the_mean_size": 4.3, "mean_absolute_difference_in_changes_between_members_as_percent_of_their_mean_size": 13.9}, "LDA against r²SCAN+rVV10": {"on_each_member's_sign": {"agree": 3, "disagree": 0, "too_close_to_tell": 1}, "on_each_pair's_order": {"agree": 6, "disagree": 0}, "mean_difference": 0.0438, "mean_absolute_difference_as_percent_of_the_mean_size": 25.1, "mean_absolute_difference_in_changes_between_members_as_percent_of_their_mean_size": 75.5}, "one-shot HSE06 against r²SCAN+rVV10": {"on_each_member's_sign": {"agree": 4, "disagree": 0}, "on_each_pair's_order": {"agree": 4, "disagree": 1, "too_close_to_tell": 1}, "mean_difference": -0.0747, "mean_absolute_difference_as_percent_of_the_mean_size": 22.8, "mean_absolute_difference_in_changes_between_members_as_percent_of_their_mean_size": 67.4}}}, {"quantity": "the segregation energy from the second to the top layer, in eV for each atom of the first-named dopant", "methods_and_checks": ["Single points, in VASP unless another code is named, on r²SCAN+rVV10 structures that the learned potential PET-MAD searched, at 0 K with static nuclei. One-shot HSE06 is HSE06's energy and levels on r²SCAN+rVV10's orbitals, without self-consistency. Each member is in the lowest form that was found to keep its phase and its dopants' depth, and their sites in those needn't be alike. r²SCAN+rVV10's segregation energies, against 4 estimated from annealed surfaces (Y in ZrO2 and Al2O3, Ca in MgO and Mg in Al2O3): 143% off on average (our mark is 50%), and 3 are too large in size; 4 of 4 have the right sign. This missed our marks. Their trends across dopants, and the solution energies, are unchecked. A search with twice the effort, from another seed, found a lower form, by over 0.05 eV a cell, in 3 of 35 of the dopants' depths that keep their phase. The largest gain was 1.05 eV a cell, or 70% of their mean solution energy."], "members": [{"member": "monoclinic (P2₁/c), (-111)", "r²SCAN+rVV10": -0.803, "r²SCAN": -0.789, "PBEsol": -0.747, "LDA": -0.762, "one-shot HSE06": -0.807}, {"member": "monoclinic (P2₁/c), (001)", "note": "Its record lists doubts.", "r²SCAN+rVV10": -1.398, "r²SCAN": -1.361, "PBEsol": -1.275, "LDA": -1.383, "one-shot HSE06": -1.37}, {"member": "polar orthorhombic (Pca2₁), (100)", "note": "Its record lists doubts. With the dopants in the middle, the bonds of a face's layer change by 0.41 Å, though the film passes our mark, so the values that count from it include that rearrangement.", "r²SCAN+rVV10": -0.99, "r²SCAN": -0.947, "PBEsol": -0.838, "LDA": -0.805, "one-shot HSE06": -0.948}, {"member": "tetragonal (P4₂/nmc), (101)", "note": "Its record lists doubts. With the dopants in the middle, the bonds of a face's layer change by 0.30 Å, though the film passes our mark, so the values that count from it include that rearrangement.", "r²SCAN+rVV10": -0.794, "r²SCAN": -0.677, "PBEsol": -0.757, "LDA": -0.939, "one-shot HSE06": -0.655}], "agreement": {"margin": 0.03, "all methods": {"on_each_member's_sign": {"agree": 4, "disagree": 0}, "on_each_pair's_order": {"agree": 4, "disagree": 2}}, "r²SCAN against r²SCAN+rVV10": {"on_each_member's_sign": {"agree": 4, "disagree": 0}, "on_each_pair's_order": {"agree": 5, "disagree": 0, "too_close_to_tell": 1}, "mean_difference": 0.0527, "mean_absolute_difference_as_percent_of_the_mean_size": 5.3, "mean_absolute_difference_in_changes_between_members_as_percent_of_their_mean_size": 15.8}, "PBEsol against r²SCAN+rVV10": {"on_each_member's_sign": {"agree": 4, "disagree": 0}, "on_each_pair's_order": {"agree": 5, "disagree": 0, "too_close_to_tell": 1}, "mean_difference": 0.092, "mean_absolute_difference_as_percent_of_the_mean_size": 9.2, "mean_absolute_difference_in_changes_between_members_as_percent_of_their_mean_size": 20.6}, "LDA against r²SCAN+rVV10": {"on_each_member's_sign": {"agree": 4, "disagree": 0}, "on_each_pair's_order": {"agree": 4, "disagree": 1, "too_close_to_tell": 1}, "mean_difference": 0.024, "mean_absolute_difference_as_percent_of_the_mean_size": 9.7, "mean_absolute_difference_in_changes_between_members_as_percent_of_their_mean_size": 50.8}, "one-shot HSE06 against r²SCAN+rVV10": {"on_each_member's_sign": {"agree": 4, "disagree": 0}, "on_each_pair's_order": {"agree": 5, "disagree": 0, "too_close_to_tell": 1}, "mean_difference": 0.0512, "mean_absolute_difference_as_percent_of_the_mean_size": 5.3, "mean_absolute_difference_in_changes_between_members_as_percent_of_their_mean_size": 22.2}}}, {"quantity": "the solution energy in the middle, against the dopants' and the host's own compounds and free HF and H2O at 0 K, in eV for each atom of the first-named dopant", "methods_and_checks": ["Single points, in VASP unless another code is named, on r²SCAN+rVV10 structures that the learned potential PET-MAD searched, at 0 K with static nuclei. One-shot HSE06 is HSE06's energy and levels on r²SCAN+rVV10's orbitals, without self-consistency. Each member is in the lowest form that was found to keep its phase and its dopants' depth, and their sites in those needn't be alike. r²SCAN+rVV10's segregation energies, against 4 estimated from annealed surfaces (Y in ZrO2 and Al2O3, Ca in MgO and Mg in Al2O3): 143% off on average (our mark is 50%), and 3 are too large in size; 4 of 4 have the right sign. This missed our marks. Their trends across dopants, and the solution energies, are unchecked. A search with twice the effort, from another seed, found a lower form, by over 0.05 eV a cell, in 3 of 35 of the dopants' depths that keep their phase. The largest gain was 1.05 eV a cell, or 70% of their mean solution energy."], "members": [{"member": "monoclinic (P2₁/c), (-111)", "r²SCAN+rVV10": 0.491, "r²SCAN": 0.475, "PBEsol": 0.534, "LDA": 0.433, "one-shot HSE06": 0.575}, {"member": "monoclinic (P2₁/c), (001)", "note": "Its record lists doubts.", "r²SCAN+rVV10": 0.221, "r²SCAN": 0.173, "PBEsol": 0.277, "LDA": 0.305, "one-shot HSE06": 0.269}, {"member": "polar orthorhombic (Pca2₁), (001), with 2 × (OH⁻ added on the polarisation's positive face and H⁺ added on its negative one)", "note": "Its record lists doubts. With the dopants in the middle, the bonds of a face's layer change by 0.61 Å, though the film passes our mark, so the values that count from it include that rearrangement. Its top is the polarisation's negative face.", "r²SCAN+rVV10": -0.352, "r²SCAN": -0.461, "PBEsol": -0.403, "LDA": -0.405, "one-shot HSE06": -0.356}, {"member": "polar orthorhombic (Pca2₁), (100)", "note": "Its record lists doubts. With the dopants in the middle, the bonds of a face's layer change by 0.41 Å, though the film passes our mark, so the values that count from it include that rearrangement.", "r²SCAN+rVV10": -0.126, "r²SCAN": -0.217, "PBEsol": -0.087, "LDA": -0.158, "one-shot HSE06": -0.18}, {"member": "tetragonal (P4₂/nmc), (101)", "note": "Its record lists doubts. With the dopants in the middle, the bonds of a face's layer change by 0.30 Å, though the film passes our mark, so the values that count from it include that rearrangement.", "r²SCAN+rVV10": 0.085, "r²SCAN": 0.045, "PBEsol": 0.168, "LDA": 0.128, "one-shot HSE06": 0.201}], "agreement": {"margin": 0.03, "all methods": {"on_each_member's_sign": {"agree": 5, "disagree": 0}, "on_each_pair's_order": {"agree": 10, "disagree": 0}}, "r²SCAN against r²SCAN+rVV10": {"on_each_member's_sign": {"agree": 5, "disagree": 0}, "on_each_pair's_order": {"agree": 10, "disagree": 0}, "mean_difference": -0.0608, "mean_absolute_difference_as_percent_of_the_mean_size": 23.8, "mean_absolute_difference_in_changes_between_members_as_percent_of_their_mean_size": 11.7}, "PBEsol against r²SCAN+rVV10": {"on_each_member's_sign": {"agree": 5, "disagree": 0}, "on_each_pair's_order": {"agree": 10, "disagree": 0}, "mean_difference": 0.034, "mean_absolute_difference_as_percent_of_the_mean_size": 21.3, "mean_absolute_difference_in_changes_between_members_as_percent_of_their_mean_size": 14.0}, "LDA against r²SCAN+rVV10": {"on_each_member's_sign": {"agree": 5, "disagree": 0}, "on_each_pair's_order": {"agree": 10, "disagree": 0}, "mean_difference": -0.0032, "mean_absolute_difference_as_percent_of_the_mean_size": 21.2, "mean_absolute_difference_in_changes_between_members_as_percent_of_their_mean_size": 18.7}, "one-shot HSE06 against r²SCAN+rVV10": {"on_each_member's_sign": {"agree": 5, "disagree": 0}, "on_each_pair's_order": {"agree": 10, "disagree": 0}, "mean_difference": 0.038, "mean_absolute_difference_as_percent_of_the_mean_size": 24.0, "mean_absolute_difference_in_changes_between_members_as_percent_of_their_mean_size": 21.1}}}, {"quantity": "the solution energy in the top layer, against the dopants' and the host's own compounds and free HF and H2O at 0 K, in eV for each atom of the first-named dopant", "methods_and_checks": ["Single points, in VASP unless another code is named, on r²SCAN+rVV10 structures that the learned potential PET-MAD searched, at 0 K with static nuclei. One-shot HSE06 is HSE06's energy and levels on r²SCAN+rVV10's orbitals, without self-consistency. Each member is in the lowest form that was found to keep its phase and its dopants' depth, and their sites in those needn't be alike. r²SCAN+rVV10's segregation energies, against 4 estimated from annealed surfaces (Y in ZrO2 and Al2O3, Ca in MgO and Mg in Al2O3): 143% off on average (our mark is 50%), and 3 are too large in size; 4 of 4 have the right sign. This missed our marks. Their trends across dopants, and the solution energies, are unchecked. A search with twice the effort, from another seed, found a lower form, by over 0.05 eV a cell, in 3 of 35 of the dopants' depths that keep their phase. The largest gain was 1.05 eV a cell, or 70% of their mean solution energy."], "members": [{"member": "monoclinic (P2₁/c), (-111)", "r²SCAN+rVV10": -0.584, "r²SCAN": -0.602, "PBEsol": -0.475, "LDA": -0.531, "one-shot HSE06": -0.541}, {"member": "monoclinic (P2₁/c), (001)", "note": "Its record lists doubts.", "r²SCAN+rVV10": -1.778, "r²SCAN": -1.774, "PBEsol": -1.61, "LDA": -1.723, "one-shot HSE06": -1.739}, {"member": "polar orthorhombic (Pca2₁), (001), with 2 × (OH⁻ added on the polarisation's positive face and H⁺ added on its negative one)", "note": "Its record lists doubts. With the dopants in the middle, the bonds of a face's layer change by 0.61 Å, though the film passes our mark, so the values that count from it include that rearrangement. Its top is the polarisation's negative face.", "r²SCAN+rVV10": -1.66, "r²SCAN": -1.628, "PBEsol": -1.522, "LDA": -1.603, "one-shot HSE06": -1.551}, {"member": "polar orthorhombic (Pca2₁), (100)", "note": "Its record lists doubts. With the dopants in the middle, the bonds of a face's layer change by 0.41 Å, though the film passes our mark, so the values that count from it include that rearrangement.", "r²SCAN+rVV10": -1.64, "r²SCAN": -1.636, "PBEsol": -1.494, "LDA": -1.56, "one-shot HSE06": -1.615}, {"member": "tetragonal (P4₂/nmc), (101)", "note": "Its record lists doubts. With the dopants in the middle, the bonds of a face's layer change by 0.30 Å, though the film passes our mark, so the values that count from it include that rearrangement.", "r²SCAN+rVV10": -0.95, "r²SCAN": -0.997, "PBEsol": -0.827, "LDA": -0.829, "one-shot HSE06": -0.956}], "agreement": {"margin": 0.03, "all methods": {"on_each_member's_sign": {"agree": 5, "disagree": 0}, "on_each_pair's_order": {"agree": 9, "disagree": 1}}, "r²SCAN against r²SCAN+rVV10": {"on_each_member's_sign": {"agree": 5, "disagree": 0}, "on_each_pair's_order": {"agree": 9, "disagree": 0, "too_close_to_tell": 1}, "mean_difference": -0.005, "mean_absolute_difference_as_percent_of_the_mean_size": 1.6, "mean_absolute_difference_in_changes_between_members_as_percent_of_their_mean_size": 5.8}, "PBEsol against r²SCAN+rVV10": {"on_each_member's_sign": {"agree": 5, "disagree": 0}, "on_each_pair's_order": {"agree": 9, "disagree": 0, "too_close_to_tell": 1}, "mean_difference": 0.137, "mean_absolute_difference_as_percent_of_the_mean_size": 10.3, "mean_absolute_difference_in_changes_between_members_as_percent_of_their_mean_size": 4.6}, "LDA against r²SCAN+rVV10": {"on_each_member's_sign": {"agree": 5, "disagree": 0}, "on_each_pair's_order": {"agree": 9, "disagree": 0, "too_close_to_tell": 1}, "mean_difference": 0.0732, "mean_absolute_difference_as_percent_of_the_mean_size": 5.5, "mean_absolute_difference_in_changes_between_members_as_percent_of_their_mean_size": 5.2}, "one-shot HSE06 against r²SCAN+rVV10": {"on_each_member's_sign": {"agree": 5, "disagree": 0}, "on_each_pair's_order": {"agree": 9, "disagree": 0, "too_close_to_tell": 1}, "mean_difference": 0.042, "mean_absolute_difference_as_percent_of_the_mean_size": 3.4, "mean_absolute_difference_in_changes_between_members_as_percent_of_their_mean_size": 8.0}}}, {"quantity": "the change in the top's vacuum level over the bottom's, with the dopants in the top layer, in eV", "methods_and_checks": [{"for": ["monoclinic (P2₁/c), (-111)", "monoclinic (P2₁/c), (001)", "polar orthorhombic (Pca2₁), (100)", "tetragonal (P4₂/nmc), (101)"], "about": "Single points, in VASP unless another code is named, on r²SCAN+rVV10 structures that the learned potential PET-MAD searched, at 0 K with static nuclei. One-shot HSE06 is HSE06's energy and levels on r²SCAN+rVV10's orbitals, without self-consistency. Each member is in the lowest form that was found to keep its phase and its dopants' depth, and their sites in those needn't be alike. It hasn't been checked against measurements. A search with twice the effort, from another seed, found a lower form, by over 0.05 eV a cell, in 3 of 35 of the dopants' depths that keep their phase. The largest gain was 1.05 eV a cell, or 70% of their mean solution energy. A doped film often has several nearly tied forms, and which is lowest can change the vacuum's step by 1 eV, or as much as its whole size."}, {"for": ["polar orthorhombic (Pca2₁), (001), with 2 × (OH⁻ added on the polarisation's positive face and H⁺ added on its negative one)"], "about": "Single points, in VASP unless another code is named, on r²SCAN+rVV10 structures that the learned potential PET-MAD searched, at 0 K with static nuclei. One-shot HSE06 is HSE06's energy and levels on r²SCAN+rVV10's orbitals, without self-consistency. Each member is in the lowest form that was found to keep its phase and its dopants' depth, and their sites in those needn't be alike. It hasn't been checked against measurements. A search with twice the effort, from another seed, found a lower form, by over 0.05 eV a cell, in 3 of 35 of the dopants' depths that keep their phase. The largest gain was 1.05 eV a cell, or 70% of their mean solution energy. With hydrogen on the faces, the levels depend on which of several nearly tied arrangements is lowest. In 33 of our first 94 watered films with several forms, those within 0.1 eV of each other differed by over 0.5 eV in the vacuum's step, and by up to 1.9 eV, or 30% of an ionisation energy. A doped film often has several nearly tied forms, and which is lowest can change the vacuum's step by 1 eV, or as much as its whole size."}], "members": [{"member": "monoclinic (P2₁/c), (-111)", "r²SCAN+rVV10": -0.08, "r²SCAN": -0.07, "PBEsol": -0.07, "LDA": -0.07}, {"member": "monoclinic (P2₁/c), (001)", "note": "Its record lists doubts. ", "r²SCAN+rVV10": 0.6}, {"member": "polar orthorhombic (Pca2₁), (001), with 2 × (OH⁻ added on the polarisation's positive face and H⁺ added on its negative one)", "note": "Its record lists doubts. With the dopants in the middle, the bonds of a face's layer change by 0.61 Å, though the film passes our mark, so the values that count from it include that rearrangement. Its top is the polarisation's negative face.", "r²SCAN+rVV10": 1.07, "r²SCAN": 1.08, "PBEsol": 1.01, "LDA": 1.02}, {"member": "polar orthorhombic (Pca2₁), (100)", "note": "Its record lists doubts. With the dopants in the middle, the bonds of a face's layer change by 0.41 Å, though the film passes our mark, so the values that count from it include that rearrangement.", "r²SCAN+rVV10": 0.76, "r²SCAN": 0.77, "PBEsol": 0.7, "LDA": 0.69}, {"member": "tetragonal (P4₂/nmc), (101)", "note": "Its record lists doubts. With the dopants in the middle, the bonds of a face's layer change by 0.30 Å, though the film passes our mark, so the values that count from it include that rearrangement.", "r²SCAN+rVV10": 0.11, "r²SCAN": 0.11, "PBEsol": 0.1, "LDA": 0.09}]}]}